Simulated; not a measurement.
{"formula": "Hf3Pt12Al", "space_group": "P4/mmm", "property": "relaxed structure and formation energy", "method": {"name": "r²SCAN", "program": "our DFT code", "known_error": "On alloys and other crystals with few anions or none in our tests, it missed measured formation enthalpies by 0.05 eV per atom and volumes by 1.5% on average. Its competing phases and elements may have used any of our builds. Put on one zero, their energies agreed within 0.13 meV per atom in nine of ten, but about one magnetic run in fifty ended in another state."}, "notes": ["A learned potential took the relaxation's first steps, and DFT finished it. No distortion of lower symmetry was looked for, except any that an order of spins or orbitals brings, so the crystal may be unstable against one.", "The values with spin–orbit coupling rest on a further run, with no atom moved. All the others leave it out. In our tests on six compounds, our DFT code and VASP differed by 0.01 eV per atom on average in the coupling's effect on the formation energy.", "The hull is built from a list of measured and predicted phases of these elements, in the same method. Most of those were relaxed by a learned potential and then loosely by DFT, which in a few left the potential's cell as it was.", "In our tests the cohesive energies of 22 transition metals missed by 0.4 eV per atom on average, and a compound carries its elements' errors in proportion.", "The states at the Fermi level are averaged over about 0.1 eV.", "A label such as Hf1 counts that element's sites, in the structure's order.", "The formation energy is relative to hcp Hf, fcc Pt and fcc Al.", "Our list of phases has no other structure of this formula, so none was compared."], "values": {"formation_energy_eV_per_atom": -1.053, "energy_above_hull_meV_per_atom": 0, "cohesive_energy_eV_per_atom": 6.73, "band_gap_eV": 0.0, "states_at_fermi_level_per_eV_per_atom": 0.29, "unenhanced_sommerfeld_coefficient_mJ_per_K2_per_mol_of_atoms": 0.67, "density_g_per_cm3": 19.14, "volume_Å3_per_atom": 15.75, "magnetic_order": "none", "formation_energy_with_spin_orbit_eV_per_atom": -1.025, "band_gap_with_spin_orbit_eV": 0.0, "states_at_fermi_level_with_spin_orbit_per_eV_per_atom": 0.29, "dimensions_of_bonding": 3, "is_polar": false, "nearest_neighbours_Å": {"Pt–Al": 2.77, "Pt–Pt": 2.77, "Hf–Pt": 2.8}, "neighbours": {"Hf1 and Hf2": "12 Pt at 2.80 to 2.86 Å [cuboctahedron]", "Pt1 and Pt3": "4 Hf at 2.82 Å and 8 Pt at 2.83 Å [cuboctahedron]", "Pt2": "8 Pt at 2.77 Å and 4 Al at 2.82 Å [cuboctahedron]", "Pt4": "8 Pt (4 at 2.82 and 4 at 2.83 Å) and 4 Hf (2 at 2.83 and 2 at 2.86 Å) [cuboctahedron]", "Pt5": "8 Pt (2 at 2.77, 4 at 2.82 and 2 at 2.83 Å), 2 Al at 2.77 Å and 2 Hf at 2.80 Å [cuboctahedron]", "Al": "12 Pt (8 at 2.77 and 4 at 2.82 Å) [cuboctahedron]"}, "shortest_distances_of_other_pairs_Å": {"Hf–Al": 3.88, "Hf–Hf": 3.98, "Al–Al": 3.98}, "lowest_mixture_of_other_formulas": [{"formula": "Hf2Pt9Al", "space_group": "P4/mmm", "share_of_atoms": 0.75, "formation_energy_eV_per_atom": -1.02, "structure_is_from": "Alexandria"}, {"formula": "HfPt3", "space_group": "P6_3/mmc", "share_of_atoms": 0.25, "formation_energy_eV_per_atom": -1.15, "structure_is_from": "the Materials Project"}], "energy_above_that_mixture_meV_per_atom": -1}, "structure": {"cell": {"a": 3.984, "c": 15.87}, "sites": [["Hf", "1a", 0, 0, 0], ["Hf", "2g", 0, 0, 0.2555], ["Pt", "1c", 0.5, 0.5, 0], ["Pt", "1d", 0.5, 0.5, 0.5], ["Pt", "2h", 0.5, 0.5, 0.2529], ["Pt", "4i", 0, 0.5, 0.1266], ["Pt", "4i", 0, 0.5, 0.3791], ["Al", "1b", 0, 0, 0.5]], "relaxed_in": "r²SCAN", "before_relaxation": {"source": "a calculated one from the Alexandria database", "space_group": "P4/mmm", "cell": {"a": 4.009, "c": 15.984}, "sites": [["Hf", "1a", 0, 0, 0], ["Hf", "2g", 0, 0, 0.2558], ["Pt", "1c", 0.5, 0.5, 0], ["Pt", "1d", 0.5, 0.5, 0.5], ["Pt", "2h", 0.5, 0.5, 0.2528], ["Pt", "4i", 0, 0.5, 0.1265], ["Pt", "4i", 0, 0.5, 0.3788], ["Al", "1b", 0, 0, 0.5]]}}, "notes_on_the_results": {"notes": ["The relaxed crystal is itself among the listed phases, one from Alexandria.", "No lower state came from starting with parallel spins."]}, "run_times": {"relaxation_and_ground_state": ["The learned potential PET-MAD, first guess at the structure, which DFT may not use (16 atoms): 11 s on 4 vCPUs (AMD EPYC).", "Our DFT code, r²SCAN single point, 2 runs (16 atoms): 27 s (243 k-points, light settings) and 35 s (32 k-points, spin-polarised) on 4 vCPUs (Intel Xeon).", "Our DFT code, r²SCAN single point, 3 runs (16 atoms): from 20 s (243 k-points, spin-polarised, light settings) to 32 s (864 k-points) on 16 vCPUs (Intel Xeon), summing to 73 s.", "Our DFT code, r²SCAN relaxation (16 atoms, 196 k-points, 4 steps): 20 s on 16 vCPUs (Intel Xeon).", "Our DFT code, r²SCAN single point with band energies (16 atoms, 196 k-points, bands at 111 k-points): 47 s on 16 vCPUs (Intel Xeon).", "Our DFT code, r²SCAN single point with density of states (16 atoms, 98 k-points, 784-point k-mesh for the density of states): 14 s on 16 vCPUs (Intel Xeon).", "Our DFT code, r²SCAN+SOC single point with density of states (16 atoms, 98 k-points, 784-point k-mesh for the density of states): 2.2 min on 16 vCPUs (Intel Xeon).", "Together these used 81 vCPU-minutes."]}}